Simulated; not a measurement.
{"formula": "Ti2FeRhSb2", "space_group": "R3m", "property": "magnetocrystalline anisotropy and orbital moments", "method": {"name": "r²SCAN with spin–orbit coupling, in the projected form, by second variation, summed by tetrahedra", "program": "dft", "known_error": "On 20 ferromagnetic metals in our tests, given their measured structures and orders, it had the measured easy direction for 16 and the anisotropy constant within a factor of two for 10, but another order can reverse its sign. r²SCAN has no unique form for spins that can tilt. On 60 random magnets with small cells, in the DFT code but with smearing, older PAW data and coarser k-meshes, the spin–orbit part in its multicollinear form, which we trust less, differed from the projected form's by a median of 21%, and had the other sign for 6. In the projected form, second variation came within 10% of self-consistent runs for 56 of the 58 of those that had both."}, "notes": ["The anisotropy is for 0 K, and includes the dipolar energy. We haven't tested the orbital moments against measurements.", "An element's sites are numbered as they come in the structure.", "The remaining notes are on the crystal's structure and ground state.", "r²SCAN puts the magnetic metals Cr, Fe and Co too low in energy beside many of their compounds, so one that has been made can seem unstable, most of all where that element is among its competing phases.", "r²SCAN can give a metal moments that are too large, or that the real one lacks, and can choose the wrong order."], "structure": {"cell": {"a": 4.254, "c": 21.157}, "sites": [["Ti", "3a", 0, 0, 0], ["Ti", "3a", 0, 0, 0.4957], ["Fe", "3a", 0, 0, 0.1232], ["Rh", "3a", 0, 0, 0.6246], ["Sb", "3a", 0, 0, 0.2437], ["Sb", "3a", 0, 0, 0.7498]], "relaxed_in": "r²SCAN", "starting_structure": "a calculated one, made by putting other elements into a structure from the Materials Project or the Crystallography Open Database and relaxing it with the learned potential PET-OMat"}, "values": {"anisotropy_constant_MJ_per_m3": -0.21, "anisotropy_energy_meV_per_magnetic_atom": -0.14, "easy_plane_at_right_angles_to": "c", "direction_is_clear_of_the_k_point_error": true, "orbital_moments_μB": {"spins along c": {"Ti1": -0.023, "Ti2": -0.014, "Fe": 0.056, "Rh": 0.005}, "spins along a": {"Ti1": -0.01, "Ti2": -0.011, "Fe": 0.053, "Rh": 0.003}}}, "ground_state": {"method": "r²SCAN", "program": "dft", "energy_above_hull_meV_per_atom": 21, "magnetic_order": "antiferromagnetic"}, "notes_on_the_results": {"notes": ["In the calculated order, spins are parallel out to 7.37 Å, and opposed in all of the Fe–Fe pairs at 7.47 Å and in none at 8.51 Å. The real crystal's pattern can be another.", "Spin–orbit coupling is added to the collinear state by second variation. In r²SCAN the spin moments within atomic spheres are Ti1 ±0.43, Ti2 ±0.67, Fe ±1.94, Rh ±0.05 μB. The magnetic atoms are taken to be those of Fe.", "The spins lie in the plane at right angles to c. Along c they cost 0.143 meV per magnetic atom more, so K = −0.208 MJ/m³, to within about 0.014 from the k-points and how they are summed.", "In meV per magnetic atom, the energy along a less that along c is made of −0.152 from spin–orbit coupling in second variation with smearing, +0.012 from removing the smearing and −0.004 from the dipolar fields between the atoms (without a sample's shape). Half the change in each element's spin–orbit energy is Ti −0.004, Fe +0.013, Rh +0.047, Sb −0.205. That splits what two elements cause together equally between them, and would add up to the first part if second order were exact.", "Orbital moments are means over a site's atoms, projected on orthogonalised (Löwdin) atomic orbitals, in second variation, and positive where parallel to the atom's spin.", "The dipolar part is summed over the spin density of the run without spin–orbit coupling. It leaves out each atom's field on itself, taking an atom to be all the points that lie nearest to it.", "In its projected form, r²SCAN sees the spin density only along the direction that is being tested, so a tilt of the spins away from that direction has no exchange field.", "The finest k-mesh has 1,568 points. The directions' energies are summed on it by tetrahedra, which have no smearing but converge more slowly with the k-mesh. The density, the spin and orbital moments and the elements' shares have a Gaussian smearing of 0.1 eV. The PAW data and the cutoff, of 561 eV, are the defaults of the DFT code."]}, "run_times": {"this_property": ["r²SCAN single point (12 atoms, 196 k-points, spin-polarised): 32 s on 4 vCPUs (Intel Xeon).", "NumPy and SciPy, dipolar sum over the spin density: 5 s on 4 vCPUs (Intel Xeon).", "r²SCAN single point with force-theorem magnetic anisotropy, continued from the converged state, 2 runs (12 atoms, 196 k-points, spin-polarised): 82 s and 5.1 min (1,568-point k-mesh for the non-self-consistent bands) on 4 vCPUs (Intel Xeon).", "Together these used 28 vCPU-minutes."]}}